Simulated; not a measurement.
{"formula": "Ca5Co2Sc2O12", "space_group": "C2", "property": "electric field gradients and quadrupole couplings", "method": {"name": "r²SCAN+U (U = 2.3 eV on Co)", "program": "dft", "known_error": "In our tests on 74 crystals, none a known magnet or with a U, 83 quadrupole couplings lay typically 10% from the measured ones, but small ones can be far off, and in four salts with nearly degenerate d orbitals Fe's Mössbauer splittings were mostly 1.6 to 3 times too large."}, "notes": ["The gradients are for atoms at rest. Vzz is the tensor's principal value of largest size. A coupling is the size of eQVzz/h, for the isotope's tabulated quadrupole moment Q (Stone, IAEA, INDC(NDS)-0833, 2021). A site's number counts its element's sites in the structure's order.", "The gradients are those of the magnetic state, whose order, uneven filling of the orbitals or slight distortion can give a site a gradient or an asymmetry that the structure's symmetry forbids. Where it makes a site's atoms differ, the largest is given. An NQR line leaves out the hyperfine field of that order, which would split it.", "The remaining notes are on the crystal's structure and ground state.", "In our tests on oxides, the gap in r²SCAN with a U missed measured ones by 0.5 eV on average, and was about as often too wide as too narrow.", "r²SCAN+U can choose the wrong magnetic order, or give one to a crystal that really has none."], "caution": "Some of these results are doubtful; see the notes after them.", "values": {"sites": {"Ca1": {"Vzz_1e21_V_per_m2": 2.42, "asymmetry": 0.39, "isotope": "43Ca", "quadrupole_coupling_size_MHz": 2.39, "highest_NQR_line_MHz": 0.504}, "Ca2": {"Vzz_1e21_V_per_m2": 2.51, "asymmetry": 0.78, "isotope": "43Ca", "quadrupole_coupling_size_MHz": 2.47, "highest_NQR_line_MHz": 0.495}, "Ca3": {"Vzz_1e21_V_per_m2": -2.36, "asymmetry": 0.54, "isotope": "43Ca", "quadrupole_coupling_size_MHz": 2.33, "highest_NQR_line_MHz": 0.484}, "Co": {"Vzz_1e21_V_per_m2": 12.9, "asymmetry": 0.96, "isotope": "59Co", "quadrupole_coupling_size_MHz": 131, "highest_NQR_line_MHz": 25.3}, "Sc1": {"Vzz_1e21_V_per_m2": -6.28, "asymmetry": 0.38, "Vzz_axis": "at 47° to its shortest bond (to O)", "isotope": "45Sc", "quadrupole_coupling_size_MHz": 33.4, "highest_NQR_line_MHz": 7.05}, "Sc2": {"Vzz_1e21_V_per_m2": -7.78, "asymmetry": 0.14, "Vzz_axis": "at 38° to its shortest bond (to O)", "isotope": "45Sc", "quadrupole_coupling_size_MHz": 41.4, "highest_NQR_line_MHz": 8.85}, "O1": {"Vzz_1e21_V_per_m2": 9.38, "asymmetry": 0.17, "isotope": "17O", "quadrupole_coupling_size_MHz": 5.81, "highest_NQR_line_MHz": 1.73}, "O2": {"Vzz_1e21_V_per_m2": 9.95, "asymmetry": 0.24, "isotope": "17O", "quadrupole_coupling_size_MHz": 6.16, "highest_NQR_line_MHz": 1.83}, "O3": {"Vzz_1e21_V_per_m2": 10.4, "asymmetry": 0.21, "isotope": "17O", "quadrupole_coupling_size_MHz": 6.44, "highest_NQR_line_MHz": 1.91}, "O4": {"Vzz_1e21_V_per_m2": 8.39, "asymmetry": 0.05, "isotope": "17O", "quadrupole_coupling_size_MHz": 5.19, "highest_NQR_line_MHz": 1.56}, "O5": {"Vzz_1e21_V_per_m2": 9.59, "asymmetry": 0.18, "isotope": "17O", "quadrupole_coupling_size_MHz": 5.93, "highest_NQR_line_MHz": 1.77}, "O6": {"Vzz_1e21_V_per_m2": 8.83, "asymmetry": 0.32, "isotope": "17O", "quadrupole_coupling_size_MHz": 5.46, "highest_NQR_line_MHz": 1.61}}}, "structure": {"cell": {"a": 8.918, "b": 9.093, "c": 6.33, "beta": 94.89}, "sites": [["Ca", "2a", 0, 0, 0], ["Ca", "4c", 0.1827, 0.5441, 0.6266], ["Ca", "4c", 0.1896, 0.6835, 0.1394], ["Co", "4c", 0.25, 0.8627, 0.7543], ["Sc", "2a", 0, 0.362, 0], ["Sc", "2b", 0, 0.874, 0.5], ["O", "4c", 0.0646, 0.7667, 0.7968], ["O", "4c", 0.0712, 0.4726, 0.2812], ["O", "4c", 0.1334, 0.0262, 0.6765], ["O", "4c", 0.1393, 0.197, 0.1443], ["O", "4c", 0.2144, 0.8008, 0.4672], ["O", "4c", 0.2251, 0.428, 0.9559]], "relaxed_in": "r²SCAN+U (U = 2.3 eV on Co)", "starting_structure": "a calculated one from the Materials Project"}, "ground_state": {"method": "r²SCAN+U", "program": "dft", "energy_above_hull_meV_per_atom": 71, "magnetic_order": "antiferromagnetic", "kind_of_order_is_decided_in_this_method": false}, "notes_on_the_results": {"notes": ["Where the asymmetry is near 1, Vzz's sign and axis say little.", "The remaining notes are on the crystal's structure and ground state.", "The magnetic order is undecided, since the lowest states are too close to rank with confidence.", "The gap depends on the order: in r²SCAN+U and on the same k-points, another state, with a net moment of 2.0 μB per formula unit, has a gap that is 0.09 eV narrower.", "The electrons with a U may settle in several states, and this is the lowest that a search found in this cell."]}, "run_times": {"this_property": ["r²SCAN+U single point with electric field gradients (21 atoms, 150 k-points, spin-polarised): 1.9 min on 16 vCPUs (AMD EPYC)."]}}